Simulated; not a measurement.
{"formula": "Mn2FeNiN", "space_group": "P4/mmm", "property": "plasma frequency and Fermi velocity", "method": {"name": "r²SCAN", "program": "The DFT code and BoltzTraP2 26.3.1", "known_error": "In our tests on 28 metals, its plasma frequencies missed the measured ones by 13% in the median and were mostly too high, most of all in the magnets Fe and FeSn, at 1.7 and 2.6 times the measured."}, "notes": ["BoltzTraP2 interpolated the bands from 792 irreducible k-points. The sums over the Fermi surface are at 300 K, without spin–orbit coupling. The plasma frequency is Drude's, unscreened. All electrons are taken to have one mean free path λ, which isn't calculated. Correlations that make electrons heavier are left out.", "These are the figures of the magnetic order that is given, and can change much with that order.", "The remaining notes are on the crystal's structure and ground state.", "r²SCAN can give a metal moments that are too large, or that the real one lacks, and can choose the wrong order.", "r²SCAN's large moments on Mn made several metals' volumes over 5% too large in our tests."], "values": {"plasma_frequency_eV": 3.47, "rms_fermi_velocity_1e5_m_per_s": 3.95, "resistivity_times_mean_free_path_1e-16_ohm_m2": 17.3, "lowest_plasma_frequency_eV": 3.31, "highest_plasma_frequency_eV": 3.54, "resistivity_times_mean_free_path_along_best_axis_1e-16_ohm_m2": 16.9, "resistivity_times_mean_free_path_along_worst_axis_1e-16_ohm_m2": 17.5, "spin_polarisation_of_current_percent": 10}, "structure": {"cell": {"a": 3.904, "c": 3.796}, "sites": [["Mn", "2e", 0, 0.5, 0.5], ["Fe", "1a", 0, 0, 0], ["Ni", "1c", 0.5, 0.5, 0], ["N", "1b", 0, 0, 0.5]], "relaxed_in": "r²SCAN", "starting_structure": "a calculated one from the Alexandria database"}, "ground_state": {"method": "r²SCAN", "program": "dft", "energy_above_hull_meV_per_atom": 113, "magnetic_order": "ferromagnetic"}, "notes_on_the_results": {"notes": ["The plasma frequency is 3.54 eV in the ab plane and 3.31 along c, with a root mean square of 3.47.", "The resistivity times λ is 17.5 × 10⁻¹⁶ Ω m² in the ab plane and 16.9 along c, with a harmonic mean of 17.3.", "The mean plasma frequency is 2.57 eV for the majority spin and 2.33 eV for the minority spin, which add in squares. In these sums the two spins have 0.11 and 0.23 states per eV and atom, with root-mean-square velocities of 5.10 and 3.24 × 10⁵ m/s. With one relaxation time, the current's spin polarisation is 10%, in favour of the majority spin."]}, "run_times": {"this_property": ["r²SCAN single point with band energies (5 atoms, 1,458 k-points, bands at 129 k-points, spin-polarised): 23 s on 4 vCPUs (Intel Xeon).", "r²SCAN single point with band energies, 4 runs (5 atoms, 1,458 k-points, spin-polarised): from 9 s to 17 s (both of those: bands at 320 k-points) on 16 vCPUs (AMD EPYC), summing to 47 s.", "BoltzTraP2, band interpolation and Boltzmann transport, 3 runs (5 atoms, 8 bands): from 10 s (129 irreducible k-points) to 14 s (792 irreducible k-points) on 4 vCPUs (Intel Xeon), summing to 37 s.", "Together these used 17 vCPU-minutes."]}}